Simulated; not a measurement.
{"what": "The passage of one Au atom through monolayer 1H-MoTe₂ with O in place of one Te of the upper face.", "series": ["Metals through monolayer 1H-MoTe₂ with O in place of one Te of the upper face (the metal changes)", "Au through openings in monolayer 1H-MoTe₂ (the opening changes)", "Au through sheets with O in place of one chalcogen of the upper face (the sheet changes)"], "method": "Plane-wave PAW DFT in our DFT code, with a smooth cutoff about 540 eV, Gaussian smearing of 0.01 eV, a dipole correction and a search for lower electronic states at each minimum and top. Structures, and every value that names no other method, are from r²SCAN+rVV10 on Γ alone, at its own lattice constant. The values of HSE06+rVV10, rev-vdW-DF2, RPBE are single points at those structures, and not their own minima or saddles. HSE06's rVV10 has our DFT code's own fitted damping. RPBE has no dispersion. Each value under energies includes the change that r²SCAN+rVV10 gave on a Γ-centred 3×3 k-mesh. The periodic cell is neutral, with one guest, and the sheet free-standing, with no substrate, metal film or field. Energies are static, with no zero-point or thermal terms, and with collinear spin and no spin–orbit coupling.", "search": "The learned potential PET-MAD-S 1.6 proposed the structures: it dropped the atom on up to ten spots of each face (or of one, where they're alike) and put it at 16 random places in the sheet, all within 2.6 Å of the defect's middle, and relaxed 11 ways through, of which 3 had their minima relaxed in DFT. The minima and tops given here were then relaxed in r²SCAN+rVV10, with every atom free and the cell fixed, the tops by a climbing elastic band. The atom was also dropped into the widest channel in r²SCAN+rVV10 itself. The path is the lowest over all those hops, which may be joined through copies by symmetry. Hops that looked far lower than the highest weren't climbed. No path was tried on which the atom stays behind in place of one of the sheet's, so a lower route may exist.", "lab_check": "The barriers are unchecked, as we found no measured one for a metal's passage through a known opening. Against related measurements, mostly on supported sheets or bulk crystals, r²SCAN+rVV10 missed two of our marks. Taking a top under the free atom's energy plus 0.3 eV as passable, it gave 4 of 5 reported outcomes (3 of them inferred with DFT's help), but not the only one that was blocked, Au at bilayer silica. For K on graphene it gave a binding 46% (0.46 eV) stronger, and a height just over 7% lower, than those on graphite, against marks of 25% and 7%. It met our marks on 6 bond lengths in graphene's holes (1.2% off on average; 4 are EXAFS fits of N-doped carbon powders) and on adatoms' sites and magnetism (5 of 6 right, but not Co's site).", "known_errors": "The search can miss a lower path or minimum. A second one, with other random starts and twice the effort, moved 5 of 58 random cases' barriers by over 0.1 eV: one down by 0.4 eV (53%), and four up by 8 to 14%. Another learned potential led DFT to a barrier over 0.1 eV lower in 2 of 27 (by 4 to 5%), and to such a deeper minimum in 1 of 28 (by 7% of its binding). Cells about twice as large moved 10 barriers by 0.05 eV on average (1.5% of their mean, but 45% of the smallest), and their binding energies by up to 7%, though the cases that depend most on the k-mesh weren't among them. In 4 cases VASP, on the same structures, differed by up to 0.02 eV in the barrier (at most 8%) and up to 0.13 eV in the binding energy (29% of that one).", "definitions": "A minimum counts if the guest has pulled none of the sheet's atoms from its place and lies within 3.4 Å of the defect's axis, or else only where no other was found. A landing is the lowest such one that an atom dropped from that side relaxed into, which can lie within the sheet, or at which the proposed paths stopped at over 2.3 Å from the middle on that side, if the way from there has the same top. A barrier is the path's top over that landing, so it leaves out the energy to get away again afterwards. The binding energy is the free atom's and the empty sheet's, less that of the deepest minimum that counts, which needn't lie on the path. A height is over the sheet's middle plane, as that lies about the atom. The solid metal is fcc Au.", "empty_sheet": {"cell": "Mo21O1Te41", "unstrained_lattice_constant_A": 3.54, "faces_are_alike": false, "widest_straight_channel_radius_to_the_nuclei_A": 1.92, "cell_moment_muB": {"r²SCAN+rVV10": 0.0, "HSE06+rVV10": 0.0, "rev-vdW-DF2": 0.0, "RPBE": 0.0}, "highest_filled_and_lowest_empty_level_from_the_upper_vacuum_eV": {"r²SCAN+rVV10": [-5.13, -4.0], "HSE06+rVV10": [-5.37, -3.89]}, "about": "This is the lowest form that was found from starts near the plain cut. One whose atoms have hopped to other sites could be lower.", "largest_move_as_the_opening_relaxed_A": 0.35}, "free_atom_moment_muB": {"r²SCAN+rVV10": 1.0, "HSE06+rVV10": 1.0, "rev-vdW-DF2": 1.0, "RPBE": 1.0}, "energies": {"barrier_from_above_eV": {"r²SCAN+rVV10": 1.48, "HSE06+rVV10": 1.29, "rev-vdW-DF2": 1.65, "RPBE": 1.92}, "barrier_from_below_eV": {"r²SCAN+rVV10": 1.54, "HSE06+rVV10": 1.36, "rev-vdW-DF2": 1.72, "RPBE": 2.0}, "binding_energy_eV": {"r²SCAN+rVV10": 1.39, "HSE06+rVV10": 1.23, "rev-vdW-DF2": 1.25, "RPBE": 0.64}, "top_over_the_free_atom_eV": {"r²SCAN+rVV10": 0.15, "HSE06+rVV10": 0.13, "rev-vdW-DF2": 0.47, "RPBE": 1.36}, "deepest_minimum_over_the_solid_metal_eV": {"r²SCAN+rVV10": 2.43}, "top_over_the_solid_metal_eV": {"r²SCAN+rVV10": 3.97}, "deepest_minimum_over_an_adatom_on_the_perfect_sheet_eV": {"r²SCAN+rVV10": 0.01, "HSE06+rVV10": 0.02, "rev-vdW-DF2": 0.01, "RPBE": 0.01}, "top_over_an_adatom_on_the_perfect_sheet_eV": {"r²SCAN+rVV10": 1.55, "HSE06+rVV10": 1.38, "rev-vdW-DF2": 1.73, "RPBE": 2.01}}, "agreement": {"barrier_from_above": "The 4 functionals span 0.63 eV (43% of r²SCAN+rVV10's value), and agree on the sign.", "binding_energy": "The 4 functionals span 0.75 eV (54% of r²SCAN+rVV10's value), and agree on the sign.", "top_over_the_free_atom": "The 4 functionals span 1.23 eV (820% of r²SCAN+rVV10's value), and agree on the sign."}, "rates": {"about": "log₁₀ of the passages a second of an atom at the upper landing, by Arrhenius's law with an assumed, and not calculated, attempt frequency of 10¹³ per second. It leaves out getting away on the far side, and the atom's leaving by easier ways.", "at_100_C": {"r²SCAN+rVV10": -7.0, "HSE06+rVV10": -4.4, "rev-vdW-DF2": -9.3, "RPBE": -12.9, "spread_in_decades": 8.5}, "at_400_C": {"r²SCAN+rVV10": 1.9, "HSE06+rVV10": 3.3, "rev-vdW-DF2": 0.6, "RPBE": -1.4, "spread_in_decades": 4.7}}, "landing_from_above": {"height_A": 3.69, "nearest_neighbours_A": {"Te": [2.76, 2.77]}, "guest_hirshfeld_moment_muB": 0.43, "guest_bader_charge_e": -0.2, "largest_move_of_a_sheet_atom_A": 0.04, "cell_moment_muB": {"r²SCAN+rVV10": 1.0, "HSE06+rVV10": 1.0, "rev-vdW-DF2": 1.0, "RPBE": 1.0}, "highest_filled_and_lowest_empty_level_from_the_upper_vacuum_eV": {"r²SCAN+rVV10": [-4.92, -4.41], "HSE06+rVV10": [-5.02, -4.19]}}, "landing_from_below": {"height_A": -3.77, "nearest_neighbours_A": {"Te": [2.83, 2.86, 2.87]}, "guest_hirshfeld_moment_muB": 0.38, "guest_bader_charge_e": -0.23, "largest_move_of_a_sheet_atom_A": 0.06, "cell_moment_muB": {"r²SCAN+rVV10": 1.0, "HSE06+rVV10": 1.0, "rev-vdW-DF2": 1.0, "RPBE": 1.0}, "highest_filled_and_lowest_empty_level_from_the_upper_vacuum_eV": {"r²SCAN+rVV10": [-4.79, -4.37], "HSE06+rVV10": [-4.92, -4.21]}}, "top_of_the_path": {"height_A": 2.29, "nearest_neighbours_A": {"Te": [2.55, 2.65], "Mo": [2.64]}, "guest_hirshfeld_moment_muB": 0.0, "guest_bader_charge_e": -0.26, "sheet_bonds_opened": ["Mo–Te from 2.76 to 4.36 Å"], "sheet_bonds_made": ["Mo–Te from 4.30 to 3.10 Å"], "largest_move_of_a_sheet_atom_A": 1.03, "cell_moment_muB": {"r²SCAN+rVV10": 1.0, "HSE06+rVV10": 1.0, "rev-vdW-DF2": 1.0, "RPBE": 1.0}, "highest_filled_and_lowest_empty_level_from_the_upper_vacuum_eV": {"r²SCAN+rVV10": [-4.77, -4.38], "HSE06+rVV10": [-5.05, -4.45]}, "energy_of_bending_the_sheet_alone_eV": 3.42}, "lower_minimum_away_from_the_opening": {"under_the_deepest_that_counts_eV": 0.05, "height_A": 3.74, "from_the_axis_A": 5.2, "nearest_neighbours_A": {"Te": [2.8, 2.89, 2.9]}}, "path": {"about": "From above to below, in r²SCAN+rVV10, without the finer mesh. Energies count from the landing from above, and the images' include the smearing's entropy.", "steps": [{"minimum_eV": 0.0, "height_A": 3.69, "nearest_neighbours_A": {"Te": [2.76, 2.77]}}, {"hop": "climbed", "top_eV": 1.4, "images_height_A": [3.69, 3.42, 2.75, 2.29, 1.81, 1.65, 0.9, 0.59, 0.31], "images_eV": [0.0, 0.1, 0.75, 1.4, 1.14, 1.17, 0.85, 0.67, 0.6], "images_cell_moment_muB": [1.0, 1.0, 1.0, 1.0, 1.0, 1.0, 1.0, 1.0, 1.0]}, {"minimum_eV": 0.6, "height_A": 0.31, "nearest_neighbours_A": {"Te": [2.61, 2.66, 2.66], "Mo": [2.7, 2.76, 2.92]}}, {"hop": "climbed", "top_eV": 0.97, "images_height_A": [0.31, -0.06, -0.28, -0.5, -0.59, -0.73, -0.95], "images_eV": [0.6, 0.66, 0.86, 0.97, 0.71, 0.65, 0.85], "images_cell_moment_muB": [1.0, 1.0, 1.0, 1.0, 1.0, 1.0, 1.0], "its_dips_relaxed": [{"minimum_eV": 0.6, "height_A": -0.62, "nearest_neighbours_A": {"Te": [2.63, 2.64, 2.75, 2.88], "Mo": [2.71, 2.75, 2.75]}}]}, {"minimum_eV": 0.85, "height_A": -0.95, "nearest_neighbours_A": {"Te": [2.59, 2.6, 2.78, 2.94], "Mo": [2.71, 2.73, 2.75]}}, {"hop": "climbed", "top_eV": 1.06, "images_height_A": [-0.95, -1.13, -1.63, -2.12, -2.62, -3.13, -3.78, -3.89, -3.77], "images_eV": [0.85, 0.81, 0.92, 1.06, 0.9, 0.42, 0.07, 0.03, -0.07], "images_cell_moment_muB": [1.0, 1.0, 1.0, 1.0, 1.0, 1.0, 1.0, 1.0, 1.0]}, {"minimum_eV": -0.07, "height_A": -3.77, "nearest_neighbours_A": {"Te": [2.86, 2.87, 2.87]}}, {"hop": "climbed", "top_eV": 1.21, "images_height_A": [-3.77, -3.88, -3.29, -2.64, -2.25, -2.32, -2.12, -2.1, -2.13], "images_eV": [-0.07, 0.05, 0.31, 0.96, 1.15, 1.21, 0.61, 0.06, 0.03], "images_cell_moment_muB": [1.0, 1.0, 1.0, 1.0, 1.0, 1.0, 1.0, 1.0, 1.0]}, {"minimum_eV": 0.03, "height_A": -2.13, "nearest_neighbours_A": {"Te": [2.58], "Mo": [2.8, 2.8, 2.82]}}, {"hop": "climbed", "top_eV": 1.21, "images_height_A": [-2.13, -2.11, -2.1, -2.32, -2.28, -2.56, -3.47, -3.91, -3.77], "images_eV": [0.03, 0.06, 0.51, 1.21, 1.15, 1.0, 0.16, 0.06, -0.06], "images_cell_moment_muB": [1.0, 1.0, 1.0, 1.0, 1.0, 1.0, 1.0, 1.0, 1.0]}, {"minimum_eV": -0.06, "height_A": -3.77, "nearest_neighbours_A": {"Te": [2.83, 2.86, 2.87]}}], "crosses_this_far_from_the_axis_A": 3.2, "higher_paths_tops_eV": [1.51]}, "structures": {"about": "Cartesian positions in Å, from r²SCAN+rVV10, of the guest and of 24 of the sheet's atoms about its way.", "cell": [[15.928, 3.065, 0.0], [-10.619, 12.261, 0.0], [0.0, 0.0, 18.0]], "empty": ["Mo -1.58 0.92 -0.10", "O 0.00 0.00 0.85", "Te 0.00 0.00 -2.14", "Te -1.72 2.95 1.76", "Te -1.78 3.04 -1.80", "Mo 3.52 -2.03 -0.02", "Mo 1.58 0.91 -0.10", "Te 3.41 0.01 1.76", "Te 3.52 0.02 -1.80", "Mo 0.00 4.06 -0.02", "Te 1.72 2.94 1.76", "Te 1.78 3.03 -1.80", "Mo 5.28 1.04 0.02", "Mo 3.54 4.05 0.02", "Te 5.30 3.05 1.84", "Te 5.32 3.07 -1.77", "Mo -3.52 -2.03 -0.02", "Te -1.69 -2.96 1.76", "Te -1.75 -3.06 -1.80", "Te -3.40 0.02 1.76", "Te -3.52 0.02 -1.80", "Mo 0.00 -1.82 -0.10", "Te 1.69 -2.96 1.76", "Te 1.74 -3.06 -1.80"], "landing_from_above": ["Au 1.54 -0.89 3.60", "Mo -1.58 0.92 -0.10", "O 0.00 0.00 0.85", "Te 0.00 0.00 -2.15", "Te -1.71 2.95 1.76", "Te -1.78 3.04 -1.80", "Mo 3.51 -2.03 0.02", "Mo 1.58 0.92 -0.10", "Te 3.40 0.03 1.77", "Te 3.53 0.02 -1.78", "Mo 0.00 4.06 -0.02", "Te 1.72 2.94 1.76", "Te 1.78 3.03 -1.80", "Mo 5.31 1.05 0.00", "Mo 3.54 4.04 0.02", "Te 5.31 3.06 1.82", "Te 5.33 3.08 -1.78", "Mo -3.52 -2.03 -0.02", "Te -1.70 -2.96 1.76", "Te -1.74 -3.06 -1.80", "Te -3.40 0.02 1.76", "Te -3.51 0.02 -1.80", "Mo -0.01 -1.82 -0.10", "Te 1.66 -2.95 1.77", "Te 1.74 -3.06 -1.78"], "landing_from_below": ["Au 1.94 -1.11 -3.88", "Mo -1.59 0.92 -0.07", "O 0.00 0.00 0.83", "Te -0.03 0.02 -2.19", "Te -1.72 2.96 1.77", "Te -1.79 3.04 -1.79", "Mo 3.52 -2.03 -0.04", "Mo 1.58 0.91 -0.13", "Te 3.41 0.01 1.73", "Te 3.54 0.03 -1.81", "Mo 0.00 4.06 -0.02", "Te 1.71 2.92 1.75", "Te 1.78 3.04 -1.82", "Mo 5.31 1.05 0.04", "Mo 3.54 4.04 0.02", "Te 5.30 3.06 1.85", "Te 5.33 3.07 -1.76", "Mo -3.51 -2.03 -0.02", "Te -1.68 -2.96 1.75", "Te -1.75 -3.06 -1.82", "Te -3.41 0.01 1.78", "Te -3.52 0.03 -1.78", "Mo -0.01 -1.82 -0.13", "Te 1.68 -2.95 1.73", "Te 1.74 -3.08 -1.81"], "top_of_the_path": ["Au 1.72 0.78 2.36", "Mo -1.84 0.72 -0.23", "O -0.28 -0.19 0.78", "Te -0.09 -0.08 -2.19", "Te -1.59 2.83 1.58", "Te -1.67 2.99 -1.80", "Mo 3.65 -2.19 0.18", "Mo 0.72 1.47 0.02", "Te 4.02 -0.33 2.25", "Te 3.17 0.18 -1.09", "Mo 0.09 4.28 -0.06", "Te 1.76 3.40 1.94", "Te 1.83 3.18 -1.79", "Mo 5.39 1.06 0.25", "Mo 3.61 4.14 0.08", "Te 5.34 3.13 1.95", "Te 5.29 2.99 -1.68", "Mo -3.56 -2.06 -0.13", "Te -1.79 -3.01 1.71", "Te -1.80 -3.13 -1.92", "Te -3.50 -0.07 1.73", "Te -3.67 -0.06 -2.01", "Mo -0.13 -1.96 -0.15", "Te 1.62 -2.96 1.78", "Te 1.81 -3.01 -1.74"]}, "run_times": ["relaxation with r²SCAN+rVV10 in our DFT code (3 atoms): 9 s on 8 vCPUs (AMD EPYC).", "starting structures, relaxed by the learned potential PET-MAD-S 1.6 (63 atoms): 37 s on 4 vCPUs (AMD EPYC).", "r²SCAN+rVV10 relaxations in our DFT code, with searches for lower electronic states, 25 runs (63 to 64 atoms): 151 to 866 s each on 16 vCPUs (AMD EPYC).", "a search for resting places and paths, by the learned potential PET-MAD-S 1.6 (64 atoms): 1,157 s on 8 vCPUs (Intel Xeon).", "r²SCAN+rVV10 climbing elastic band in our DFT code, with a search for lower electronic states at its top, 14 runs (64 atoms): 1,518 to 4,046 s each on 16 vCPUs (AMD EPYC).", "single points in our DFT code, with searches for lower electronic states, by r²SCAN+rVV10, rev-vdW-DF2, RPBE, 5 runs (1 to 64 atoms): 37 to 1,599 s each on 16 vCPUs (AMD EPYC).", "HSE06+rVV10 single point in our DFT code, started from r²SCAN+rVV10's, with searches for lower electronic states, 5 runs (1 to 64 atoms): 15 to 118 s each on one H200.", "single points in our DFT code, with searches for lower electronic states, by r²SCAN+rVV10 (63 atoms): 645 s on 16 vCPUs (AMD EPYC).", "r²SCAN+rVV10 relaxation of the solid metal in our DFT code (1 atoms): 9 s on 8 vCPUs (AMD EPYC)."]}